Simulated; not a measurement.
{"material": "amorphous SiO₂/largely crystalline HfO₂ with an oxide layer of 50% Ba and 50% Tl, at 10.9×10¹⁴ cations/cm²", "family": "thinner and thicker dipole layers between amorphous silica and largely crystalline hafnia", "design": {"dopant": "Tl", "codopant": "Ba", "share": 50, "cations": 12}, "added_cations_1e14_per_cm2": {"Ba": 5.44, "Tl": 5.44}, "method": "Learned potentials made this structure. NEP89 quenched the two films, and PET-MAD relaxed them, and then, with every mass set to 25 u, melted the middle of the stack at 5000 K, held it at 3200 K for 4.5 ps, cooled it to 1400 K in 9 ps and then to 100 K, and relaxed it. r²SCAN at 500 eV (PAW, Γ point, dipole correction) then relaxed it for up to 12 steps, towards 0.12 eV/Å. Atoms tagged 0 stayed where the potentials put them, and those tagged 2 moved as one body. The undoped stacks' and crystalline oxides' values were calculated beforehand in the DFT code, with the same PAW files. A threshold shift is the vacuum step of a blank, which is the same stack with a layer of HfO₂, less this stack's. The blank's layer has as many cations as this one. What HSE06 adds to the blank is taken from a blank with eight. No cell was tested for whether bonds still join the silica to the hafnia.", "check_against_measurements": "At this dose the method failed its check. With La, Al and Y, mean shifts from the blank were 0.37 V off, where predicting no shift gives 0.29, though the three came out in the measured order. From the stack with no layer, which wasn't the check's zero, they were 0.20 V off. The measured values were interpolated or scaled from other doses, and the other elements and quantities are unchecked at this one. No measured shift was compared for Ba. No measured shift was compared for Tl.", "limits": "There is no silicon channel, gate metal or fixed charge, and the layer was put at the interface by hand. The potentials have no explicit long-range electrostatics. PET-MAD's energies favour large dipoles more than r²SCAN's do, so it probably exaggerates differences between layers. The slab's free faces can set its gap. The melt's height is fixed by an assumed volume for each oxide, which the added thickness mostly repeats.", "note": "This is one small glass. Its step scatters from glass to glass by 0.6 to 1.2 V, depending on the layer, so only the mean of many is a prediction. A state's shares are as the DFT code divides it among the atoms, and another division would give other shares.", "zero_of_the_shifts": "The blank only adds HfO₂ to HfO₂, which should shift nothing, yet its vacuum step lies 0.41 ± 0.05 V from that of the stack with no layer, for an unknown cause. So the zero of these shifts is unsure by about that much, and those from the blank were mostly more negative than the measured ones.", "threshold_shift_of_all_cells_V": {"mean": -1.543, "standard_error": 0.081, "cells": 124, "mean_from_the_stack_with_no_layer": -1.138}, "r2SCAN": {"vacuum_step_hafnia_less_silica_eV": -0.797, "slab_gap_eV": 3.072, "highest_filled_state_shares": {"Si": 0.02, "O": 0.64, "Hf": 0.02, "Ba": 0.01, "Tl": 0.32}, "lowest_empty_state_shares": {"Si": 0.02, "O": 0.29, "Hf": 0.01, "Ba": 0.16, "Tl": 0.52}, "threshold_shift_V": -0.726, "largest_force_left_eV_per_angstrom": 0.819, "dopants": {"Ba": {"effective_coordination_number": 5.76, "oxygen_bond_angstrom": 2.702, "share_of_its_oxygens_on_Si": 0.41, "share_of_its_oxygens_on_Hf": 0.59}, "Tl": {"effective_coordination_number": 4.06, "oxygen_bond_angstrom": 2.709, "share_of_its_oxygens_on_Si": 0.54, "share_of_its_oxygens_on_Hf": 0.46}}, "Si_O_Si_bridges": 44, "oxygens_on_one_Si": 8, "O_O_bonds": 0}, "structure_from_the_learned_potentials": {"cell_angstrom": [10.5, 10.5, 31.0], "elements": "Si O O O O O O O O O Si Si O Si O O O O O Si O O Si Si Si O O Si O O O O O Si Si Si Si O O O Si O Si O O Si O Si O O O O O O O Si Si O O Si O Si Si O O Si O O O O O Si Hf Hf O Hf Hf O O O Hf O Hf O O O O O O O O O O O Hf Hf O O O O O O O O O O O Hf O O O Hf O Hf Hf O Hf O O Hf O Hf Hf O O Hf O O Hf O O Hf Hf O Hf O O O Hf O Hf O O Hf O O O Ba Tl Ba Ba O Ba O O Tl O Ba O Tl Tl Tl Ba O Tl", "tags": "010010000000111110100001100110100011110101010110101010110010011000011110111212122212222222211122112221121221121212111212122211122111212111121221111111111111111111111", "positions_angstrom": [[1.001, 0.464, 6.331], [2.724, 0.055, 11.192], [0.733, 9.462, 5.704], [10.414, 1.648, 5.99], [0.68, 3.22, 11.318], [9.079, 9.995, 8.668], [3.467, 5.588, 7.543], [7.79, 6.24, 5.343], [2.524, 7.428, 5.718], [0.857, 7.606, 7.656], [3.625, 1.691, 6.795], [9.263, 5.832, 5.926], [2.714, 6.878, 14.077], [3.735, 1.224, 11.526], [9.122, 1.954, 12.479], [8.203, 4.4, 12.175], [6.781, 6.506, 11.698], [1.061, 4.887, 7.893], [0.305, 8.909, 10.146], [0.24, 6.236, 8.286], [2.949, 3.075, 7.281], [9.174, 3.035, 8.023], [0.988, 7.881, 6.054], [8.025, 5.648, 11.138], [2.18, 3.828, 11.246], [4.939, 6.402, 5.395], [7.831, 2.153, 5.965], [1.534, 6.186, 13.256], [0.534, 6.373, 9.852], [4.55, 7.909, 7.475], [4.804, 1.526, 10.338], [6.599, 3.22, 8.023], [0.977, 0.293, 7.937], [2.572, 4.368, 8.156], [7.856, 2.801, 11.948], [0.041, 10.33, 9.268], [0.024, 7.491, 10.928], [7.368, 8.895, 10.507], [10.41, 6.859, 5.333], [5.102, 8.327, 12.174], [3.802, 6.824, 6.51], [7.744, 2.496, 10.35], [9.294, 2.764, 6.399], [8.018, 4.921, 9.67], [5.089, 1.95, 6.127], [6.115, 7.911, 11.016], [0.343, 5.502, 14.039], [7.906, 3.385, 9.0], [3.171, 2.736, 11.904], [3.947, 0.714, 8.028], [4.565, 0.801, 12.889], [9.305, 6.053, 7.55], [10.485, 0.953, 10.398], [6.349, 5.993, 7.505], [6.379, 0.648, 14.774], [5.531, 1.702, 13.88], [7.565, 9.588, 8.999], [6.233, 4.165, 5.568], [1.009, 7.484, 12.212], [6.339, 5.727, 5.898], [6.504, 0.295, 8.773], [4.97, 0.351, 9.234], [0.145, 1.735, 11.835], [2.498, 0.951, 5.883], [7.126, 8.416, 7.98], [6.422, 2.822, 6.436], [9.533, 4.225, 5.673], [9.128, 6.839, 11.322], [5.532, 7.016, 9.732], [2.731, 4.173, 9.744], [4.827, 9.377, 9.766], [5.906, 7.376, 8.21], [1.87, 4.683, 21.271], [9.459, 9.231, 18.439], [1.188, 10.28, 15.614], [8.858, 7.058, 25.238], [5.475, 3.159, 21.451], [1.854, 8.313, 23.654], [3.611, 9.17, 21.918], [1.857, 0.338, 23.848], [3.606, 9.725, 24.137], [5.356, 8.313, 23.656], [6.935, 5.693, 20.204], [0.11, 5.909, 25.661], [3.606, 3.102, 25.609], [8.857, 5.586, 23.852], [0.107, 8.348, 25.61], [5.355, 3.062, 23.652], [7.102, 3.101, 25.608], [7.106, 8.351, 25.613], [3.608, 0.662, 25.662], [7.32, 7.225, 21.503], [2.22, 1.467, 18.043], [3.754, 9.671, 16.947], [3.607, 4.473, 24.137], [0.107, 9.723, 24.14], [8.681, 4.432, 19.961], [8.57, 10.099, 20.075], [0.107, 3.1, 25.607], [7.106, 0.661, 25.667], [1.857, 3.063, 23.652], [6.992, 9.695, 22.027], [1.526, 3.927, 19.514], [3.607, 5.911, 25.664], [3.709, 4.204, 21.929], [8.856, 8.313, 23.656], [5.358, 0.337, 23.848], [1.801, 8.499, 21.277], [7.148, 1.662, 18.531], [5.356, 5.587, 23.849], [6.559, 2.515, 12.85], [7.106, 9.724, 24.142], [10.287, 0.484, 17.949], [1.858, 7.058, 25.236], [7.662, 3.635, 18.116], [1.767, 6.573, 20.814], [8.925, 3.208, 21.506], [8.856, 0.337, 23.853], [7.273, 1.992, 21.534], [5.357, 1.808, 25.236], [9.523, 7.711, 19.887], [8.856, 1.809, 25.237], [5.356, 7.058, 25.238], [7.105, 5.912, 25.662], [5.18, 6.77, 20.179], [6.778, 0.58, 20.182], [7.05, 4.475, 22.008], [0.107, 0.661, 25.663], [1.858, 1.81, 25.235], [4.923, 1.502, 20.536], [0.134, 9.351, 22.024], [5.47, 8.311, 21.409], [7.105, 4.474, 24.137], [5.692, 9.422, 19.761], [0.108, 4.474, 24.137], [7.275, 3.369, 16.264], [5.949, 3.959, 19.649], [0.957, 1.107, 13.035], [8.768, 8.653, 21.489], [1.859, 5.588, 23.846], [0.462, 2.242, 18.761], [3.603, 8.352, 25.607], [8.856, 3.062, 23.654], [1.884, 10.005, 17.455], [8.07, 9.101, 17.123], [4.572, 2.644, 14.755], [0.501, 8.299, 17.451], [4.746, 1.683, 17.192], [1.833, 2.581, 14.755], [2.685, 9.524, 13.71], [8.743, 1.247, 15.781], [2.281, 5.194, 12.118], [0.019, 5.883, 18.444], [9.691, 3.31, 17.659], [1.799, 9.413, 19.573], [10.13, 8.434, 15.217], [0.073, 4.388, 22.058], [5.658, 8.013, 17.685], [7.365, 5.756, 18.226], [6.445, 8.768, 14.192], [2.56, 1.133, 20.992], [8.47, 5.338, 14.768], [2.996, 8.061, 10.165], [10.1, 1.997, 20.513], [4.748, 5.35, 13.756]]}, "structure_after_r2SCAN": {"cell_angstrom": [10.5, 10.5, 31.0], "elements": "Si O O O O O O O O O Si Si O Si O O O O O Si O O Si Si Si O O Si O O O O O Si Si Si Si O O O Si O Si O O Si O Si O O O O O O O Si Si O O Si O Si Si O O Si O O O O O Si Hf Hf O Hf Hf O O O Hf O Hf O O O O O O O O O O O Hf Hf O O O O O O O O O O O Hf O O O Hf O Hf Hf O Hf O O Hf O Hf Hf O O Hf O O Hf O O Hf Hf O Hf O O O Hf O Hf O O Hf O O O Ba Tl Ba Ba O Ba O O Tl O Ba O Tl Tl Tl Ba O Tl", "tags": "010010000000111110100001100110100011110101010110101010110010011000011110111212122212222222211122112221121221121212111212122211122111212111121221111111111111111111111", "positions_angstrom": [[1.001, 0.464, 6.331], [3.036, -0.012, 11.781], [0.733, 9.462, 5.704], [10.414, 1.648, 5.99], [0.814, 3.1, 11.433], [9.079, 9.995, 8.668], [3.467, 5.588, 7.543], [7.79, 6.24, 5.343], [2.524, 7.428, 5.718], [0.857, 7.606, 7.656], [3.625, 1.691, 6.795], [9.263, 5.832, 5.926], [2.856, 7.097, 13.867], [3.97, 1.259, 11.741], [9.129, 1.882, 12.398], [8.755, 4.474, 12.01], [6.875, 6.339, 11.704], [1.061, 4.887, 7.893], [0.423, 8.904, 10.092], [0.24, 6.236, 8.286], [2.949, 3.075, 7.281], [9.174, 3.035, 8.023], [0.988, 7.881, 6.054], [8.174, 5.655, 11.033], [2.27, 3.798, 11.302], [4.939, 6.402, 5.395], [7.831, 2.153, 5.965], [1.611, 6.254, 13.269], [0.608, 6.344, 9.845], [4.55, 7.909, 7.475], [4.802, 1.478, 10.359], [6.599, 3.22, 8.023], [0.977, 0.293, 7.937], [2.572, 4.368, 8.156], [8.057, 2.977, 11.894], [0.062, 10.308, 9.247], [0.07, 7.502, 10.844], [7.406, 8.905, 10.507], [10.41, 6.859, 5.333], [5.392, 8.316, 12.231], [3.802, 6.824, 6.51], [7.776, 2.532, 10.353], [9.294, 2.764, 6.399], [8.01, 4.936, 9.582], [5.089, 1.95, 6.127], [6.303, 7.782, 11.059], [0.552, 5.596, 14.237], [7.906, 3.385, 9.0], [3.317, 2.768, 11.996], [3.947, 0.714, 8.028], [5.051, 1.094, 12.992], [9.305, 6.053, 7.55], [10.614, 0.877, 10.443], [6.349, 5.993, 7.505], [6.967, 1.2, 14.795], [5.952, 2.11, 13.929], [7.565, 9.588, 8.999], [6.233, 4.165, 5.568], [0.869, 7.411, 12.227], [6.339, 5.727, 5.898], [6.504, 0.295, 8.773], [4.949, 0.318, 9.233], [0.219, 1.64, 11.9], [2.498, 0.951, 5.883], [7.126, 8.416, 7.98], [6.422, 2.822, 6.436], [9.533, 4.225, 5.673], [9.068, 7.021, 11.032], [5.627, 7.017, 9.761], [2.732, 4.11, 9.755], [4.749, 9.352, 9.71], [5.906, 7.376, 8.21], [3.182, 5.273, 20.91], [10.514, 9.768, 18.073], [2.563, 10.75, 15.426], [10.226, 7.73, 24.958], [6.843, 3.916, 21.154], [3.223, 8.984, 23.374], [4.981, 9.816, 21.653], [3.226, 1.01, 23.569], [4.975, 10.396, 23.858], [6.725, 8.984, 23.376], [8.534, 6.497, 19.953], [1.478, 6.58, 25.382], [4.975, 3.774, 25.329], [10.226, 6.258, 23.572], [1.476, 9.02, 25.331], [6.724, 3.734, 23.373], [8.471, 3.772, 25.328], [8.475, 9.023, 25.334], [4.977, 1.333, 25.382], [8.598, 7.879, 21.465], [3.372, 1.965, 17.863], [4.872, 9.971, 16.885], [4.976, 5.145, 23.858], [1.476, 10.395, 23.86], [10.058, 5.033, 19.639], [9.879, 10.706, 19.768], [1.476, 3.772, 25.327], [8.474, 1.333, 25.387], [3.226, 3.735, 23.373], [8.344, 10.382, 21.74], [2.742, 4.501, 19.17], [4.976, 6.583, 25.385], [5.048, 4.887, 21.601], [10.225, 8.985, 23.376], [6.727, 1.009, 23.568], [3.181, 9.045, 21.111], [8.404, 2.293, 18.247], [6.724, 6.259, 23.569], [6.738, 3.061, 12.83], [8.475, 10.395, 23.862], [11.445, 1.01, 17.679], [3.227, 7.73, 24.956], [8.849, 4.318, 17.873], [3.08, 7.164, 20.474], [10.277, 3.863, 21.244], [10.224, 1.008, 23.573], [8.602, 2.689, 21.256], [6.726, 2.48, 24.956], [10.299, 8.137, 19.502], [10.225, 2.481, 24.958], [6.725, 7.73, 24.958], [8.474, 6.584, 25.382], [6.708, 7.472, 19.849], [8.12, 1.257, 19.946], [8.472, 5.178, 21.715], [1.476, 1.333, 25.383], [3.227, 2.482, 24.956], [6.262, 2.265, 20.224], [1.456, 9.868, 21.714], [6.828, 8.986, 21.15], [8.474, 5.146, 23.858], [6.985, 10.133, 19.512], [1.476, 5.146, 23.857], [8.195, 4.088, 16.057], [7.351, 4.75, 19.384], [0.77, 1.018, 13.234], [10.059, 9.276, 21.203], [3.228, 6.26, 23.566], [1.6, 2.792, 18.469], [4.972, 9.024, 25.328], [10.225, 3.734, 23.374], [3.032, 10.47, 17.372], [9.139, 9.844, 16.75], [4.998, 3.024, 14.832], [1.625, 8.865, 17.267], [5.875, 2.213, 17.218], [2.428, 2.64, 14.833], [4.144, 9.421, 14.186], [9.54, 1.833, 15.616], [2.295, 5.202, 12.131], [1.259, 6.408, 17.924], [10.824, 3.82, 17.336], [3.115, 9.975, 19.426], [11.302, 9.298, 14.678], [1.423, 5.042, 21.77], [6.923, 8.57, 17.496], [8.799, 6.42, 17.851], [7.91, 9.834, 13.288], [3.876, 1.768, 20.719], [8.77, 6.094, 14.774], [3.148, 8.093, 10.829], [11.395, 2.572, 20.275], [5.026, 5.451, 13.795]]}, "run_times": ["melt and quench of 2 cells with the learned potential PET-MAD, 64 runs (165 atoms): 3,746 to 5,618 s each on 4 vCPUs (AMD EPYC).", "r²SCAN relaxation, 124 runs (165 atoms): 135 to 843 s each on 16 vCPUs (AMD EPYC, Intel Xeon).", "HSE06 single point, 4 runs (165 atoms): 507 to 550 s each on 16 vCPUs (AMD EPYC)."]}